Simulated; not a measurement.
{"formula": "Li2TlAlSe4", "space_group": "I-4", "property": "relaxed structure and formation energy", "method": {"name": "r²SCAN+rVV10", "program": "dft"}, "notes": ["A learned potential took the relaxation's first steps, and DFT finished it. No distortion of lower symmetry was looked for, except any that an order of spins or orbitals brings, so the crystal may be unstable against one.", "The values with spin–orbit coupling rest on a further run, with no atom moved. All the others leave it out.", "The hull is built from a list of measured and predicted phases of these elements, in the same method. Most of those were relaxed by a learned potential and then loosely by DFT, which in a few left the potential's cell as it was.", "Without spin–orbit coupling, which lowers free atoms of Tl, Pb, Bi and Po, the cohesive energy is too high.", "A label such as Li1 counts that element's sites, in the structure's order.", "The formation energy is relative to bcc Li, hcp Tl, fcc Al and trigonal Se.", "Our list of phases has no other structure of this formula, so none was compared.", "The gap in r²SCAN+rVV10 is typically 20 to 30% too narrow, by our tests.", "With spin–orbit coupling a gap in r²SCAN+rVV10 is usually too narrow, so it needn't be nearer the real one than the gap without."], "structure": {"cell": {"a": 5.909, "c": 11.353}, "sites": [["Li", "2a", 0, 0, 0], ["Li", "2c", 0, 0.5, 0.25], ["Tl", "2b", 0, 0, 0.5], ["Al", "2d", 0, 0.5, 0.75], ["Se", "8g", 0.2277, 0.2502, 0.8656]], "relaxed_in": "r²SCAN+rVV10", "before_relaxation": {"source": "a calculated one from the Open Quantum Materials Database", "space_group": "I-4", "cell": {"a": 5.991, "c": 11.454}, "sites": [["Li", "2a", 0, 0, 0], ["Li", "2c", 0, 0.5, 0.25], ["Tl", "2b", 0, 0, 0.5], ["Al", "2d", 0, 0.5, 0.75], ["Se", "8g", 0.2269, 0.25, 0.8651]]}}, "values": {"formation_energy_eV_per_atom": -0.985, "energy_above_hull_meV_per_atom": 0, "cohesive_energy_eV_per_atom": 3.5, "band_gap_eV": 1.92, "gap_is_direct": true, "least_direct_gap_eV": 1.92, "density_g_per_cm3": 4.7, "volume_Å3_per_atom": 24.78, "magnetic_order": "none", "formation_energy_with_spin_orbit_eV_per_atom": -0.982, "band_gap_with_spin_orbit_eV": 1.81, "least_direct_gap_with_spin_orbit_eV": 1.81, "dimensions_of_bonding": 3, "is_polar": false, "nearest_neighbours_Å": {"Al–Se": 2.39, "Li–Se": 2.52, "Tl–Se": 2.66}, "neighbours": {"Li1": "4 Se at 2.52 Å [LiSe₄ tetrahedron, angles 105 to 112°]", "Li2": "4 Se at 2.55 Å [LiSe₄ tetrahedron, angles 105 to 118°]", "Tl": "4 Se at 2.66 Å [TlSe₄ tetrahedron]", "Al": "4 Se at 2.39 Å [AlSe₄ tetrahedron]", "Se": "1 Al at 2.39 Å, 2 Li at 2.52 and 2.55 Å and 1 Tl at 2.66 Å"}, "lowest_mixture_of_other_formulas": [{"formula": "LiAlSe2", "space_group": "Pna2_1", "share_of_atoms": 0.5, "formation_energy_eV_per_atom": -1.247, "structure_is_from": "the Materials Project"}, {"formula": "TlSe", "space_group": "I4/mcm", "share_of_atoms": 0.25, "formation_energy_eV_per_atom": -0.371, "structure_is_from": "the Materials Project"}, {"formula": "Li2Se", "space_group": "Fm-3m", "share_of_atoms": 0.188, "formation_energy_eV_per_atom": -1.42, "structure_is_from": "the Materials Project"}, {"formula": "Se", "share_of_atoms": 0.062}], "energy_above_that_mixture_meV_per_atom": -2}, "notes_on_the_results": {"notes": ["Through its 4 Se, each Li shares corners with 4 Li (Li–Se–Li 108°), 4 Tl and 4 Al. Through its 4 Se, Tl shares corners with 8 Li and 4 Al. Through its 4 Se, Al shares corners with 8 Li and 4 Tl.", "No moments survive from a start with parallel spins.", "The band gap is direct, at Γ."], "on_the_method": {"known_error": "On compounds with a large volume per atom in our tests, it missed measured formation enthalpies by 0.06 eV per atom and volumes by 1.7% on average. Its competing phases and elements may have used any of our builds. Put on one zero, their energies agreed within 0.13 meV per atom in nine of ten, but about one magnetic run in fifty ended in another state."}}, "run_times": {"relaxation_and_ground_state": ["The learned potential PET-MAD, first guess at the structure, which DFT may not use (8 atoms): 12 s on 4 vCPUs (AMD EPYC).", "r²SCAN+rVV10 single point, 3 runs (8 atoms): from 9 s (32 k-points) to 27 s (4×4×4 k-mesh, spin-polarised) on 4 vCPUs (Intel Xeon), summing to 55 s.", "r²SCAN+rVV10 relaxation (8 atoms, 4×4×4 k-mesh, 6 steps): 31 s on 4 vCPUs (Intel Xeon).", "r²SCAN+rVV10 single point with band energies, 2 runs (8 atoms, 4×4×4 k-mesh): 9 s (bands at 3 k-points) and 22 s (bands at 62 k-points) on 4 vCPUs (Intel Xeon).", "r²SCAN+rVV10+SOC single point with band energies, 2 runs (8 atoms, 32 k-points): 6 s (bands at 8 k-points) and 17 s (with a search for the band edges over many further k-points) on 16 vCPUs (Intel Xeon).", "Together these used 15 vCPU-minutes."]}}